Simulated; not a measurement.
{"material": "amorphous Ge₃₅As₃₀Se₃₅", "family": "selector and phase-change alloys", "design": {"base": "Ge", "second": "Se", "second_percent": 35, "third": "As", "third_percent": 30, "fourth": null, "fourth_percent": 0}, "nominal_atomic_percent": {"As": 30.0, "Ge": 35.0, "Se": 35.0}, "method": "One cell of this glass, which learned potentials quenched from the melt and DFT then relaxed. One cell's values scatter about the glass's. The melts were cooled under a load, which was chosen to bring six trial glasses near their measured densities. So fast a quench leaves more disorder than a real glass has, and the composition may really crystallise or unmix. VASP then calculated the cells in r²SCAN+rVV10 at one k-point, without spin. A cell counts as relaxed if no force is over 0.15 eV/Å. A learned potential proposes how the ions follow a strain or a field, and directions in which it slides are pinned. That can leave one cell's modulus a fifth too high. The moduli are Voigt's averages, an upper bound. Neighbours are counted within 0.4 Å of the sum of their covalent radii but not across four-membered rings, and their means are over the atoms. The mean bond length averages each kind of bond's median. The formation energy is from the elements' crystals and molecules, whose runs had their own cutoff and k-meshes, with no correction. The electrons' responses are plain r²SCAN's. The spectrum is of independent electrons on a finer mesh, with the empty bands raised by HSE06's shift. Tauc's line is fitted where α is 100,000 to 400,000 per cm. The index is at 1550 nm, from that spectrum alone. The index leaves out the defects' absorption, below the Tauc gap or under 0.25 eV in r²SCAN. A nearly gapless cell's index can be a fifth from the others'.", "check_against_measurements": {"summary": "Against measurements on chalcogenide films and glasses, this method's mean error, and its root-mean-square error in a change, were: density 3% low and 4% (32 cases, and 1 with no value); Young's modulus 14% low and 20% (32 cases); index 7% high and 11% (18 cases); dielectric constant κ 4% high and 24% (8 cases, and 2 with no value); Tauc gap 22% low and 29% (27 cases). Over amorphous materials of all sorts, they were 1% high and 2% for 50 bond lengths, and 1% high and 13% for 53 coordination numbers. Between like materials the Tauc gap did no better than predicting no change. There were too few cases to judge dielectric constant κ. No formation energy or thermal conductivity was compared.", "properties": {"density": {"bar": "met", "least_change_taken_as_resolved": "10%"}, "Young's modulus": {"bar": "missed, with an error in a change of 20%, against a bar of 13% and 44% for predicting no change", "least_change_taken_as_resolved": "22%"}, "refractive index": {"bar": "missed, with an error in a change of 11%, against a bar of 3.5% and 22% for predicting no change", "least_change_taken_as_resolved": "13%"}, "mean bond length": {"bar": "missed, with an error in a change of 2.7% among films, against a bar of 2% and 22% for predicting no change", "least_change_taken_as_resolved": "4%"}, "mean coordination number": {"bar": "missed, with an error in a change of 13% (15% among films), against a bar of 10% and 69% for predicting no change", "least_change_taken_as_resolved": "17%"}}, "failed": {"Tauc gap, between like materials": "an error in a change of 29%, against a bar of 9% and 24% for predicting no change"}}, "atoms_in_the_cell": {"As": 30, "Ge": 35, "Se": 35}, "density_g_per_cm3": 4.638, "youngs_modulus_gpa": 27.464, "mean_coordination": 2.94, "mean_bond_length_angstrom": 2.457, "formation_energy_ev_per_atom": -0.043, "refractive_index": 3.642, "tauc_gap_ev": 0.847, "bulk_modulus_gpa": 21.706, "shear_modulus_gpa": 10.652, "hse06_gap_between_levels_at_gamma_ev": 0.735, "failures": ["It gave no response to a field. The electrons didn't reach self-consistency."], "structure_from_the_learned_potential": {"cubic_cell_side_angstrom": 13.951, "positions_angstrom": {"As": [[1.213, 12.797, 10.867], [0.313, 11.285, 9.163], [11.781, 7.241, 9.401], [12.655, 7.921, 11.608], [5.094, 11.514, 3.43], [0.056, 11.417, 5.428], [12.08, 3.796, 11.523], [1.161, 12.658, 7.268], [9.003, 8.421, 11.466], [8.228, 1.2, 2.643], [10.77, 11.638, 7.287], [2.074, 13.568, 0.061], [5.446, 9.248, 4.397], [9.329, 10.852, 3.877], [4.083, 12.202, 13.508], [0.259, 12.179, 13.068], [12.131, 2.147, 1.551], [4.113, 10.019, 6.367], [12.395, 2.959, 3.886], [7.016, 7.268, 12.369], [1.068, 5.418, 9.027], [2.783, 11.016, 2.878], [5.244, 1.902, 11.836], [10.092, 5.241, 12.054], [1.765, 13.274, 2.504], [10.751, 7.697, 13.125], [12.475, 9.925, 6.679], [9.538, 6.472, 9.994], [4.179, 8.231, 0.399], [4.553, 12.375, 5.718]], "Ge": [[8.299, 13.437, 13.431], [13.452, 0.619, 7.161], [6.387, 3.594, 10.425], [12.093, 12.392, 9.238], [9.505, 3.192, 6.906], [3.023, 6.792, 2.037], [7.741, 2.513, 8.615], [11.448, 9.651, 0.814], [1.727, 7.403, 4.246], [2.946, 10.265, 0.51], [3.387, 11.701, 11.165], [0.861, 2.591, 6.51], [0.861, 5.085, 6.575], [1.714, 5.274, 0.612], [2.778, 2.831, 3.128], [11.093, 9.361, 4.726], [7.479, 10.253, 5.306], [8.672, 2.683, 0.729], [12.575, 4.905, 9.369], [13.378, 5.735, 12.459], [6.23, 4.403, 6.317], [8.379, 8.893, 7.108], [11.925, 13.583, 12.61], [2.854, 3.551, 9.178], [10.545, 0.37, 2.193], [7.598, 4.902, 12.161], [6.725, 7.591, 0.944], [5.638, 9.928, 8.685], [4.3, 7.308, 11.94], [11.849, 0.922, 5.252], [6.29, 13.914, 10.573], [9.268, 9.354, 1.955], [7.944, 6.728, 4.564], [4.303, 4.334, 4.588], [1.958, 9.832, 5.013]], "Se": [[0.67, 1.942, 4.165], [6.855, 4.124, 0.34], [10.598, 3.97, 1.195], [9.621, 0.959, 6.013], [13.586, 6.378, 4.96], [4.511, 12.845, 9.372], [12.55, 8.786, 2.919], [0.761, 9.877, 13.651], [9.446, 10.243, 8.746], [7.289, 9.977, 0.829], [6.91, 13.66, 1.362], [6.682, 7.672, 8.195], [6.246, 2.019, 6.891], [9.069, 6.932, 2.354], [10.998, 11.809, 11.249], [9.995, 7.446, 5.975], [4.997, 5.678, 2.745], [3.745, 9.341, 10.437], [10.41, 12.563, 0.47], [3.094, 2.22, 7.151], [12.296, 0.823, 9.215], [3.072, 6.069, 5.896], [8.4, 4.227, 4.873], [1.834, 5.586, 12.181], [11.933, 13.091, 3.665], [6.867, 12.33, 6.32], [8.313, 0.341, 9.356], [7.161, 12.076, 11.886], [11.777, 4.058, 7.21], [2.305, 2.995, 0.809], [9.037, 1.567, 12.55], [3.004, 2.023, 11.054], [4.778, 4.981, 9.335], [13.357, 5.797, 0.9], [3.729, 0.615, 3.141]]}}, "structure_relaxed_by_dft": {"cubic_cell_side_angstrom": 13.933, "positions_angstrom": {"As": [[1.187, 12.987, 10.595], [0.305, 11.218, 9.119], [12.028, 7.204, 9.462], [12.883, 7.99, 11.645], [4.852, 11.47, 3.279], [13.797, 11.251, 5.407], [12.306, 3.838, 11.708], [1.023, 12.554, 7.169], [9.28, 8.457, 11.561], [8.223, 1.183, 2.664], [10.614, 11.582, 7.278], [2.159, 13.769, 13.819], [5.264, 9.21, 4.243], [9.265, 10.71, 3.964], [4.078, 12.32, 13.36], [0.285, 12.449, 12.84], [12.18, 2.146, 1.556], [3.786, 9.888, 6.152], [12.632, 2.989, 3.85], [7.211, 7.219, 12.116], [1.334, 5.281, 9.232], [2.535, 11.008, 2.695], [5.476, 1.799, 11.854], [10.267, 5.239, 12.21], [1.779, 13.4, 2.31], [11.015, 7.763, 13.272], [12.297, 9.801, 6.776], [9.781, 6.513, 10.103], [4.319, 8.287, 0.283], [4.31, 12.287, 5.573]], "Ge": [[8.294, 13.387, 13.414], [13.378, 0.609, 7.174], [6.569, 3.451, 10.36], [12.002, 12.229, 9.217], [9.518, 3.728, 6.974], [3.189, 7.251, 2.279], [8.012, 2.428, 8.588], [11.595, 9.707, 1.019], [0.848, 7.215, 4.07], [2.958, 10.3, 0.301], [3.34, 11.838, 11.01], [0.874, 2.608, 6.7], [0.994, 5.102, 6.83], [1.906, 5.575, 0.903], [2.9, 2.827, 3.277], [10.866, 9.103, 4.897], [7.278, 10.186, 5.265], [8.642, 2.718, 0.784], [12.793, 4.85, 9.547], [13.587, 5.818, 12.575], [6.452, 4.327, 6.168], [8.134, 8.781, 7.074], [11.792, 13.608, 12.444], [3.015, 3.425, 9.305], [10.544, 0.36, 2.204], [7.777, 4.781, 12.075], [6.812, 7.497, 0.639], [5.34, 9.88, 8.516], [4.317, 7.402, 11.806], [11.816, 1.06, 5.254], [6.425, 13.803, 10.522], [9.274, 9.344, 1.925], [7.419, 6.586, 4.11], [4.333, 4.418, 4.697], [1.645, 9.616, 4.781]], "Se": [[0.855, 1.871, 4.334], [6.888, 4.223, 0.343], [10.612, 3.973, 1.328], [9.601, 1.449, 5.834], [13.279, 6.529, 5.982], [4.612, 12.855, 9.259], [12.287, 8.348, 3.126], [0.811, 10.131, 13.216], [9.223, 10.169, 8.687], [7.271, 9.923, 0.805], [6.909, 13.588, 1.369], [6.455, 7.654, 8.311], [6.402, 1.978, 6.847], [8.93, 6.928, 2.09], [11.116, 11.556, 11.306], [9.679, 7.262, 6.01], [5.051, 5.67, 2.734], [3.577, 9.418, 10.378], [10.425, 12.534, 0.469], [3.101, 2.091, 7.307], [12.135, 0.683, 9.2], [2.882, 6.12, 5.718], [7.884, 4.203, 4.135], [2.068, 5.563, 12.408], [11.846, 13.101, 3.778], [6.646, 12.347, 6.134], [8.407, 0.178, 9.287], [7.209, 11.957, 11.877], [11.949, 3.684, 7.673], [2.265, 3.205, 1.042], [8.979, 1.603, 12.559], [3.182, 1.958, 11.207], [4.891, 4.864, 9.396], [13.449, 6.0, 1.009], [3.838, 0.604, 2.929]]}}, "run_times": ["melt and quench on a learned NEP in LAMMPS, and an anneal on PET-MAD-S 1.6, 6 runs (100 atoms): 912 to 1,420 s each on 4 vCPUs (AMD EPYC).", "r²SCAN+rVV10 relaxation in VASP, 6 runs (100 atoms): 367 to 1,261 s each on 16 vCPUs (AMD EPYC, Intel Xeon).", "r²SCAN response to a field in VASP, with no result: 5,042 s on 16 vCPUs (AMD EPYC).", "r²SCAN+rVV10 elastic constants in VASP, 6 runs (100 atoms): 660 to 935 s each on 16 vCPUs (AMD EPYC, Intel Xeon).", "HSE06 levels in VASP, 4 runs (100 atoms): 119 to 223 s each on 16 vCPUs (AMD EPYC, Intel Xeon).", "r²SCAN optical spectrum in VASP, 4 runs (100 atoms): 542 to 663 s each on 16 vCPUs (AMD EPYC, Intel Xeon).", "r²SCAN response to a field in VASP, 3 runs (100 atoms): 1,212 to 2,879 s each on 16 vCPUs (AMD EPYC, Intel Xeon).", "r²SCAN+rVV10 force constants in VASP, 3 runs (100 atoms): 396 to 554 s each on 16 vCPUs (AMD EPYC, Intel Xeon)."]}